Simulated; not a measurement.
{"subject": "Diffusion of C in place of N, with one N vacancy, along the (11-22) twin boundary of TaN (WC type)", "series": ["Vacancies, alone or with a guest, diffusing along the (11-22) twin boundary of TaN (WC type), in which the moving element changes", "Diffusion of C in place of N, with one N vacancy, along grain boundaries of TaN (WC type), in which the boundary changes"], "method": "Plane-wave PAW r²SCAN, at a cutoff of 510 eV, with no spin–orbit coupling, zero-point energy, tunnelling or entropy. The periodic cell has 208 sites and one defect, 9.7 Å from its images. Its size is fixed, as are the atoms at its second boundary, 14.3 Å away. The perfect crystal's cell has 128 sites, and meshes that are about as dense. A learned potential proposed the defect's forms and the hops between them, some of several atoms at once, within about 4.5 Å of the boundary. An optimiser of ours then relaxed on r²SCAN's forces the forms that might be lowest, and the forms and saddles of the lowest routes, aiming at 0.03 eV/Å, on 4 k-points and with a Gaussian smearing of 0.25 eV. Those runs had no spin. Hops in which atoms pass from site to site in a ring round the cell were left out. Each relaxed hop was traced from end to end, in steps that move no atom by more than about 1 Å, so a short one may have no points but its ends and its top. No frequencies were calculated. Each energy is a single point on 24 k-points, with a search for lower electronic states, extrapolated from a smearing of 0.15 eV. There the program solves a few k-points and interpolates to the rest, and the search's trials take a coarser mesh. The other methods are such single points on r²SCAN's deciding structures, on 24 k-points, scaled to their own volume of TaN: PBEsol (480 eV, lengths × 0.9954) and RPBE (480 eV, lengths × 1.0098). Lengths, charges and moments are r²SCAN's. A route is a chain of hops that carries C on without end, at least partly along the named direction, and its migration barrier is its highest point over that defect's lowest form. A guest and its vacancy or extra atom travel together, within about half the cell's width, so routes on which they part are left out. Of the host's atoms only N was sent from site to site, so forms and routes with antisites weren't sought, though any that turned up count. They could raise or lower the barrier. Each migration barrier counts from the lowest state in its own cell, so where the boundary binds the mover it can have a higher one than the crystal and still carry more.", "known_errors": "In random cases without a gap, a second search, twice as hard and on another potential, changed the easiest direction's value by 0.03 eV on average (2% of the mean value), and by over 0.1 eV in 4 of 32, and the other direction's by 0.02 eV on average (1% of the mean value), and by over 0.1 eV in 3 of 32. In tests, mostly of metals' grain boundaries, a new search in a cell of about twice the area changed the easiest direction's value by 0.15 eV on average (8% of the mean value), and by over 0.1 eV in 7 of 12, and the other direction's by 0.13 eV on average (6% of the mean value), and by over 0.1 eV in 3 of 11. One ordered boundary or interface at 0 K isn't a real one, which is more disordered and has many routes.", "lab_check": "Too few measurements could be compared to pass or fail our migration barriers in conducting compounds. The mean error of r²SCAN was 1.56 eV for 3 loosely measured activation energies of guests in films of TiN (205% of their size, with all of ours too high). Such measurements disagree widely, and a film may have open gaps between its grains.", "clean_boundary": {"method": "r²SCAN", "crystal": "WC type", "disorientation_deg": 103.69, "energy_J_m2": 2.874, "excess_volume_A": 0.91, "work_of_separation_J_m2": 3.83, "roomiest_hole_radius_A": 2.39, "roomiest_hole_radius_in_the_bulk_A": 1.84, "repeat_in_coincidence_cells": 1, "found_by": "A search of 1,150 trials on interatomic potentials, ranked by the learned PET-MAD, varied the grains' slide, the boundary's number of atoms and its repeat, at the crystal's composition. r²SCAN relaxed the lowest candidates, and this is the lowest of those that ended soundly, or the simplest that ties with it."}, "in_the_perfect_crystal": [{"defect": "C in place of N, with one N vacancy", "searched": {"PET-MAD": {"starts": 41, "forms": 10, "paths": 47}, "r²SCAN": {"forms": 8, "paths": 6}}, "forms": [{"form": "A", "C": {"neighbours_A": {"Ta": [2.22, 2.22, 2.22, 2.22, 2.23, 2.23]}, "next_atom_beyond_those_A": 2.89, "Voronoi_volume_A3": 11.0, "from_the_nearest_N_site_A": 0.03, "Bader_charge_e": -1.77}, "emptiest_N_site_before_it_was_emptied": {"neighbours_A": {"Ta": [2.23, 2.23, 2.23, 2.23, 2.23, 2.23]}, "next_atom_beyond_those_A": 2.88, "Voronoi_volume_A3": 10.8}, "nearest_atom_to_that_site_now_A": 2.24, "C_to_that_A": 2.91, "over_the_lowest_form_eV": {"r²SCAN": 0.0}}, {"form": "B", "C": {"neighbours_A": {"Ta": [2.21, 2.22, 2.22, 2.22, 2.22, 2.23]}, "next_atom_beyond_those_A": 2.89, "Voronoi_volume_A3": 10.7, "from_the_nearest_N_site_A": 0.0, "Bader_charge_e": -1.74}, "emptiest_N_site_before_it_was_emptied": {"neighbours_A": {"Ta": [2.23, 2.23, 2.23, 2.23, 2.23, 2.23]}, "next_atom_beyond_those_A": 2.88, "Voronoi_volume_A3": 10.8}, "nearest_atom_to_that_site_now_A": 2.24, "C_to_that_A": 4.12, "over_the_lowest_form_eV": {"r²SCAN": 0.03}}, {"form": "C", "C": {"neighbours_A": {"Ta": [2.22, 2.22, 2.22, 2.22, 2.22, 2.23]}, "next_atom_beyond_those_A": 2.89, "Voronoi_volume_A3": 10.8, "from_the_nearest_N_site_A": 0.0, "Bader_charge_e": -1.75}, "emptiest_N_site_before_it_was_emptied": {"neighbours_A": {"Ta": [2.23, 2.23, 2.23, 2.23, 2.23, 2.23]}, "next_atom_beyond_those_A": 2.88, "Voronoi_volume_A3": 10.8}, "nearest_atom_to_that_site_now_A": 2.24, "C_to_that_A": 5.87, "over_the_lowest_form_eV": {"r²SCAN": 0.05}}, {"form": "D", "C": {"neighbours_A": {"Ta": [2.22, 2.22, 2.22, 2.22, 2.22, 2.22]}, "next_atom_beyond_those_A": 2.89, "Voronoi_volume_A3": 10.8, "from_the_nearest_N_site_A": 0.0, "Bader_charge_e": -1.76}, "emptiest_N_site_before_it_was_emptied": {"neighbours_A": {"Ta": [2.23, 2.23, 2.23, 2.23, 2.23, 2.23]}, "next_atom_beyond_those_A": 2.88, "Voronoi_volume_A3": 10.8}, "nearest_atom_to_that_site_now_A": 2.24, "C_to_that_A": 5.09, "over_the_lowest_form_eV": {"r²SCAN": 0.07}}], "main_hops": [{"hop": 1, "between_forms": ["A", "A"], "atoms_that_move_A": [["C", 2.89]], "C_at_the_top": {"neighbours_A": {"Ta": [2.07, 2.07, 2.23, 2.23, 2.45, 2.45], "N": [2.2]}, "next_atom_beyond_those_A": 3.13, "Voronoi_volume_A3": 11.2, "Bader_charge_e": -1.83}, "top_over_its_two_ends_eV": {"r²SCAN": [4.22, 4.22]}, "top_over_the_lowest_form_eV": {"r²SCAN": 4.22}}, {"hop": 2, "between_forms": ["C", "one that isn't listed"], "atoms_that_move_A": [["N", 2.91]], "N_at_the_top": {"neighbours_A": {"Ta": [2.04, 2.04, 2.23, 2.23, 2.47, 2.48], "N": [2.25]}, "next_atom_beyond_those_A": 3.05, "Voronoi_volume_A3": 11.2, "Bader_charge_e": -1.74}, "top_over_the_lowest_form_eV": {"r²SCAN": 4.52}}, {"hop": 3, "between_forms": ["C", "D"], "atoms_that_move_A": [["N", 2.91]], "N_at_the_top": {"neighbours_A": {"Ta": [2.04, 2.04, 2.23, 2.23, 2.47, 2.47], "N": [2.24]}, "next_atom_beyond_those_A": 3.06, "Voronoi_volume_A3": 11.2, "Bader_charge_e": -1.73}, "top_over_its_two_ends_eV": {"r²SCAN": [4.51, 4.48]}, "top_over_the_lowest_form_eV": {"r²SCAN": 4.56}}], "lowest_route_in_any_direction": {"hops_in_a_repeat": 7, "repeat_A": 2.93, "highest_hop": 3, "migration_barrier_eV": {"r²SCAN": 4.56, "PBEsol": 4.08, "RPBE": 3.98}}}], "at_the_boundary": [{"defect": "C in place of N, with one N vacancy", "searched": {"PET-MAD": {"starts": 114, "forms": 149, "paths": 751}, "r²SCAN": {"forms": 39, "paths": 20, "further_tops_looked_at": 25}}, "forms": [{"form": "A", "C": {"height_A": 2.94, "neighbours_A": {"Ta": [2.21, 2.21, 2.23, 2.25, 2.27, 2.3]}, "next_atom_beyond_those_A": 2.75, "Voronoi_volume_A3": 11.3, "from_the_nearest_N_site_A": 0.08, "Bader_charge_e": -1.79}, "emptiest_N_site_before_it_was_emptied": {"height_A": 2.12, "neighbours_A": {"Ta": [2.12, 2.14, 2.17, 2.17, 2.29]}, "next_atom_beyond_those_A": 2.77, "Voronoi_volume_A3": 13.0}, "nearest_atom_to_that_site_now_A": 2.08, "C_to_that_A": 2.85, "over_the_lowest_form_eV": {"r²SCAN": 0.0}}, {"form": "B", "C": {"height_A": 4.02, "neighbours_A": {"Ta": [2.2, 2.21, 2.22, 2.23, 2.24, 2.25]}, "next_atom_beyond_those_A": 2.77, "Voronoi_volume_A3": 11.0, "from_the_nearest_N_site_A": 0.04, "Bader_charge_e": -1.76}, "emptiest_N_site_before_it_was_emptied": {"height_A": 2.12, "neighbours_A": {"Ta": [2.12, 2.14, 2.17, 2.17, 2.29]}, "next_atom_beyond_those_A": 2.77, "Voronoi_volume_A3": 13.0}, "nearest_atom_to_that_site_now_A": 2.08, "C_to_that_A": 2.84, "over_the_lowest_form_eV": {"r²SCAN": 0.09}}, {"form": "C", "C": {"height_A": 1.04, "neighbours_A": {"Ta": [2.07, 2.14, 2.15, 2.21, 2.28]}, "next_atom_beyond_those_A": 2.78, "Voronoi_volume_A3": 12.8, "from_the_nearest_N_site_A": 0.08, "Bader_charge_e": -1.89}, "emptiest_N_site_before_it_was_emptied": {"height_A": 2.12, "neighbours_A": {"Ta": [2.12, 2.14, 2.17, 2.17, 2.29]}, "next_atom_beyond_those_A": 2.77, "Voronoi_volume_A3": 13.0}, "nearest_atom_to_that_site_now_A": 2.09, "C_to_that_A": 2.87, "over_the_lowest_form_eV": {"r²SCAN": 0.29}}, {"form": "D", "C": {"height_A": 1.03, "neighbours_A": {"Ta": [2.06, 2.15, 2.17, 2.19, 2.29]}, "next_atom_beyond_those_A": 2.77, "Voronoi_volume_A3": 12.6, "from_the_nearest_N_site_A": 0.04, "Bader_charge_e": -1.87}, "emptiest_N_site_before_it_was_emptied": {"height_A": 1.04, "neighbours_A": {"Ta": [2.05, 2.15, 2.16, 2.16, 2.37]}, "next_atom_beyond_those_A": 2.73, "Voronoi_volume_A3": 12.5}, "nearest_atom_to_that_site_now_A": 1.95, "C_to_that_A": 5.39, "over_the_lowest_form_eV": {"r²SCAN": 0.47}}, {"form": "E", "C": {"height_A": 0.99, "neighbours_A": {"Ta": [2.05, 2.16, 2.2, 2.21, 2.33]}, "next_atom_beyond_those_A": 2.76, "Voronoi_volume_A3": 12.8, "from_the_nearest_N_site_A": 0.09, "Bader_charge_e": -1.91}, "emptiest_N_site_before_it_was_emptied": {"height_A": 1.04, "neighbours_A": {"Ta": [2.05, 2.15, 2.16, 2.16, 2.37]}, "next_atom_beyond_those_A": 2.73, "Voronoi_volume_A3": 12.5}, "nearest_atom_to_that_site_now_A": 1.94, "C_to_that_A": 2.9, "over_the_lowest_form_eV": {"r²SCAN": 0.51}}, {"form": "F", "C": {"height_A": 1.04, "neighbours_A": {"Ta": [2.04, 2.14, 2.19, 2.19, 2.25]}, "next_atom_beyond_those_A": 2.77, "Voronoi_volume_A3": 12.4, "from_the_nearest_N_site_A": 0.03, "Bader_charge_e": -1.88}, "emptiest_N_site_before_it_was_emptied": {"height_A": 1.04, "neighbours_A": {"Ta": [2.05, 2.15, 2.16, 2.16, 2.37]}, "next_atom_beyond_those_A": 2.73, "Voronoi_volume_A3": 12.5}, "nearest_atom_to_that_site_now_A": 1.94, "C_to_that_A": 2.96, "over_the_lowest_form_eV": {"r²SCAN": 0.52}}, {"form": "G", "C": {"height_A": 2.07, "neighbours_A": {"Ta": [2.14, 2.14, 2.16, 2.2, 2.26]}, "next_atom_beyond_those_A": 2.81, "Voronoi_volume_A3": 12.9, "from_the_nearest_N_site_A": 0.05, "Bader_charge_e": -1.69}, "emptiest_N_site_before_it_was_emptied": {"height_A": 1.04, "neighbours_A": {"Ta": [2.05, 2.15, 2.16, 2.16, 2.37]}, "next_atom_beyond_those_A": 2.73, "Voronoi_volume_A3": 12.5}, "nearest_atom_to_that_site_now_A": 1.94, "C_to_that_A": 3.75, "over_the_lowest_form_eV": {"r²SCAN": 0.66}}, {"form": "H", "C": {"height_A": 2.1, "neighbours_A": {"Ta": [2.12, 2.12, 2.16, 2.19, 2.27]}, "next_atom_beyond_those_A": 2.8, "Voronoi_volume_A3": 13.2, "from_the_nearest_N_site_A": 0.07, "Bader_charge_e": -1.72}, "emptiest_N_site_before_it_was_emptied": {"height_A": 1.04, "neighbours_A": {"Ta": [2.05, 2.15, 2.16, 2.16, 2.37]}, "next_atom_beyond_those_A": 2.73, "Voronoi_volume_A3": 12.5}, "nearest_atom_to_that_site_now_A": 1.95, "C_to_that_A": 2.96, "over_the_lowest_form_eV": {"r²SCAN": 0.71}}, {"form": "I", "C": {"height_A": 1.02, "neighbours_A": {"Ta": [2.05, 2.15, 2.18, 2.2, 2.29]}, "next_atom_beyond_those_A": 2.79, "Voronoi_volume_A3": 12.5, "from_the_nearest_N_site_A": 0.03, "Bader_charge_e": -1.85}, "emptiest_N_site_before_it_was_emptied": {"height_A": 1.04, "neighbours_A": {"Ta": [2.05, 2.15, 2.16, 2.16, 2.37]}, "next_atom_beyond_those_A": 2.73, "Voronoi_volume_A3": 12.5}, "nearest_atom_to_that_site_now_A": 1.91, "C_to_that_A": 5.36, "host_atoms_well_off_their_sites": 1, "over_the_lowest_form_eV": {"r²SCAN": 1.28}}], "main_hops": [{"hop": 1, "between_forms": ["C", "H"], "atoms_that_move_A": [["C", 2.89]], "C_at_the_top": {"height_A": 1.16, "neighbours_A": {"Ta": [2.06, 2.08, 2.26]}, "next_atom_beyond_those_A": 2.74, "Voronoi_volume_A3": 16.1, "Bader_charge_e": -1.67}, "top_over_its_two_ends_eV": {"r²SCAN": [2.23, 1.82]}, "top_over_the_lowest_form_eV": {"r²SCAN": 2.52}}, {"hop": 2, "between_forms": ["F", "E"], "atoms_that_move_A": [["C", 2.88]], "C_at_the_top": {"height_A": 0.4, "neighbours_A": {"Ta": [2.01, 2.02, 2.02]}, "next_atom_beyond_those_A": 2.85, "Voronoi_volume_A3": 15.2, "Bader_charge_e": -1.63}, "top_over_its_two_ends_eV": {"r²SCAN": [2.07, 2.08]}, "top_over_the_lowest_form_eV": {"r²SCAN": 2.59}}, {"hop": 3, "between_forms": ["I", "D"], "atoms_that_move_A": [["N", 2.08]], "N_at_the_top": {"height_A": 1.04, "neighbours_A": {"Ta": [2.04, 2.25, 2.31]}, "next_atom_beyond_those_A": 2.83, "Voronoi_volume_A3": 16.0, "Bader_charge_e": -1.57}, "top_over_its_two_ends_eV": {"r²SCAN": [1.6, 2.4]}, "top_over_the_lowest_form_eV": {"r²SCAN": 2.88}}, {"hop": 4, "between_forms": ["one that isn't listed", "G"], "atoms_that_move_A": [["N", 2.08]], "N_at_the_top": {"height_A": 1.05, "neighbours_A": {"Ta": [2.05, 2.26, 2.33]}, "next_atom_beyond_those_A": 2.83, "Voronoi_volume_A3": 16.0, "Bader_charge_e": -1.57}, "top_over_the_lowest_form_eV": {"r²SCAN": 2.97}}, {"hop": 5, "between_forms": ["H", "G"], "atoms_that_move_A": [["N", 2.94]], "N_at_the_top": {"height_A": 0.33, "neighbours_A": {"Ta": [2.01, 2.05, 2.29]}, "next_atom_beyond_those_A": 2.62, "Voronoi_volume_A3": 14.2, "Bader_charge_e": -1.62}, "top_over_its_two_ends_eV": {"r²SCAN": [2.4, 2.44]}, "top_over_the_lowest_form_eV": {"r²SCAN": 3.1}}], "lowest_route_along_[1-100]": {"hops_in_a_repeat": 15, "repeat_A": {"[1-100]": 5.09, "[11-2-3]": 0.0}, "highest_hop": 5, "migration_barrier_eV": {"r²SCAN": 3.1, "PBEsol": 2.97, "RPBE": 2.84}}, "lowest_route_along_[11-2-3]": {"hops_in_a_repeat": 18, "repeat_A": {"[1-100]": 0.0, "[11-2-3]": 4.12}, "highest_hop": 3, "migration_barrier_eV": {"r²SCAN": 2.88, "PBEsol": 2.74, "RPBE": 2.66}}}], "result": {"in the perfect crystal": {"migration_barrier_eV": {"r²SCAN": 4.56, "PBEsol": 4.08, "RPBE": 3.98}}, "along [1-100]": {"migration_barrier_eV": {"r²SCAN": 3.1, "PBEsol": 2.97, "RPBE": 2.84}}, "along [11-2-3]": {"migration_barrier_eV": {"r²SCAN": 2.88, "PBEsol": 2.74, "RPBE": 2.66}}, "segregation_energy_eV_negative_if_bound": {"r²SCAN": -1.42, "PBEsol": -1.32, "RPBE": -1.22}, "easiest_top_over_the_lowest_state_in_the_perfect_crystal_eV": {"r²SCAN": 1.46, "PBEsol": 1.42, "RPBE": 1.44}, "easiest_direction_less_the_perfect_crystal_eV": {"r²SCAN": -1.68, "PBEsol": -1.33, "RPBE": -1.32}, "agreement": "The methods agree on the sign. In r²SCAN, PBEsol and RPBE the migration barrier is lower along the boundary. They span 0.36 eV, or 21% of the largest.", "with_the_segregation_energy_counted": {"about": "That difference plus the segregation energy is the change in the activation energy of the flux that this defect carries, while it's dilute and in equilibrium with the perfect crystal. A strongly bound one soon fills its sites, and then gains less. Another defect may carry more.", "easiest_direction_less_the_perfect_crystal_eV": {"r²SCAN": -3.1, "PBEsol": -2.65, "RPBE": -2.54}, "agreement": "The methods agree on the sign. In r²SCAN, PBEsol and RPBE that flux has a lower activation energy along the boundary. They span 0.56 eV, or 18% of the largest."}, "log10_rates": {"about": "The common logarithm of (kT/h) exp(−E/kT), per second, with that migration barrier as E. The prefactor is assumed, and entropies and correlation are left out, so it may be off by a few powers of ten. It's for a defect that is already there.", "at_100_C": {"easiest direction": {"r²SCAN": -26.0, "PBEsol": -24.1, "RPBE": -23.0, "spread": 3.0}, "perfect crystal": {"r²SCAN": -48.7, "PBEsol": -42.2, "RPBE": -40.9, "spread": 7.8}}, "at_400_C": {"easiest direction": {"r²SCAN": -8.4, "PBEsol": -7.4, "RPBE": -6.8, "spread": 1.6}, "perfect crystal": {"r²SCAN": -21.0, "PBEsol": -17.4, "RPBE": -16.7, "spread": 4.3}}}}, "structures": {"of": "C in place of N, with one N vacancy, at the boundary, relaxed in r²SCAN", "cell_A": [[5.0862, 8.2328, 0.0], [-5.0862, 8.2328, 0.0], [0.0, 0.0, 28.5734]], "boundary_at_z_A": 14.29, "symbols": "Ta Ta Ta Ta Ta Ta Ta Ta Ta Ta Ta Ta Ta Ta Ta Ta N N N N N N N N Ta Ta Ta Ta Ta Ta Ta Ta Ta Ta Ta Ta Ta Ta Ta Ta Ta Ta Ta Ta Ta Ta Ta Ta Ta Ta Ta Ta Ta Ta Ta Ta Ta Ta Ta Ta Ta Ta Ta Ta Ta Ta Ta Ta Ta Ta Ta Ta Ta Ta Ta Ta Ta Ta Ta Ta Ta Ta Ta Ta Ta Ta Ta Ta Ta Ta Ta Ta Ta Ta Ta Ta Ta Ta Ta Ta Ta Ta Ta Ta Ta Ta Ta Ta Ta Ta Ta Ta N N N N N N N N N N N N N N N N N N N N N N N N N N N N N N N N N N N N N N N N N N N N N N N N N N N N N N N N N N N N N N N N N N N N N N N N N N N N N N N N N N N N N N N N N N N N N N C", "lowest_form_A": [[1.9, 0.88, 0.98], [4.6, 1.99, 1.97], [0.49, 4.05, 26.61], [3.19, 2.94, 27.6], [1.9, 5.0, 0.98], [4.6, 6.11, 1.97], [0.49, 8.16, 26.61], [3.19, 7.05, 27.6], [1.9, 9.11, 0.98], [4.6, 10.22, 1.97], [0.49, 12.28, 26.61], [3.19, 11.17, 27.6], [1.9, 13.23, 0.98], [4.6, 14.34, 1.97], [0.49, 16.4, 26.61], [3.19, 15.29, 27.6], [2.83, 2.82, 1.04], [2.25, 0.76, 27.53], [2.83, 6.94, 1.04], [2.25, 4.88, 27.53], [2.83, 11.05, 1.04], [2.25, 8.99, 27.53], [2.83, 15.17, 1.04], [2.25, 13.11, 27.53], [2.03, 2.99, 3.03], [4.58, 4.07, 4.05], [2.04, 0.99, 5.09], [4.58, 2.04, 6.12], [2.04, 3.09, 7.15], [4.58, 0.02, 8.18], [2.05, 1.07, 9.22], [4.6, 2.11, 10.27], [2.05, 3.19, 11.27], [4.58, -0.02, 12.35], [1.87, 1.17, 13.29], [3.18, 3.24, 15.26], [0.49, 2.12, 16.26], [3.06, 1.12, 17.32], [0.5, 0.05, 18.34], [3.04, 3.13, 19.37], [0.5, 2.08, 20.4], [3.05, 1.03, 21.43], [0.5, 4.1, 22.46], [3.04, 3.05, 23.49], [0.5, 2.01, 24.52], [3.06, 0.93, 25.55], [2.03, 7.11, 3.03], [4.59, 8.18, 4.05], [2.04, 5.11, 5.09], [4.58, 6.16, 6.11], [2.03, 7.21, 7.14], [4.58, 4.14, 8.18], [2.04, 5.19, 9.19], [4.58, 6.24, 10.22], [2.02, 7.3, 11.25], [4.57, 4.28, 12.32], [1.89, 5.33, 13.32], [3.18, 7.36, 15.26], [0.48, 6.24, 16.25], [3.05, 5.24, 17.31], [0.5, 4.17, 18.34], [3.04, 7.24, 19.37], [0.5, 6.19, 20.4], [3.05, 5.14, 21.43], [0.5, 8.21, 22.46], [3.04, 7.16, 23.49], [0.5, 6.12, 24.52], [3.06, 5.05, 25.55], [2.03, 11.22, 3.03], [4.59, 12.3, 4.05], [2.04, 9.22, 5.09], [4.58, 10.28, 6.11], [2.04, 11.32, 7.14], [4.58, 8.26, 8.17], [2.03, 9.31, 9.21], [4.59, 10.35, 10.24], [2.03, 11.43, 11.26], [4.57, 8.3, 12.31], [1.92, 9.4, 13.29], [3.18, 11.46, 15.26], [0.49, 10.35, 16.24], [3.05, 9.36, 17.31], [0.5, 8.28, 18.34], [3.04, 11.36, 19.37], [0.5, 10.31, 20.4], [3.05, 9.26, 21.43], [0.5, 12.33, 22.46], [3.04, 11.28, 23.49], [0.5, 10.24, 24.52], [3.06, 9.16, 25.55], [2.03, 15.34, 3.03], [4.59, 16.42, 4.05], [2.04, 13.34, 5.09], [4.58, 14.39, 6.11], [2.04, 15.44, 7.14], [4.58, 12.37, 8.17], [2.03, 13.42, 9.2], [4.58, 14.45, 10.22], [2.02, 15.53, 11.26], [4.59, 12.41, 12.32], [1.9, 13.5, 13.31], [3.16, 15.59, 15.27], [0.48, 14.47, 16.25], [3.06, 13.47, 17.32], [0.5, 12.4, 18.34], [3.04, 15.47, 19.38], [0.5, 14.42, 20.4], [3.05, 13.38, 21.43], [0.5, 16.45, 22.46], [3.04, 15.4, 23.49], [0.5, 14.36, 24.52], [3.06, 13.28, 25.55], [0.36, 3.99, 2.12], [2.88, 0.92, 3.0], [0.33, 2.0, 4.05], [2.88, 3.04, 5.09], [0.34, 4.1, 6.11], [2.89, 1.03, 7.14], [0.34, 2.08, 8.17], [2.89, 3.13, 9.2], [0.32, 0.06, 10.23], [0.36, 2.2, 12.17], [2.85, 3.42, 13.26], [2.26, 1.3, 15.33], [4.72, 0.13, 16.41], [2.2, 3.19, 17.29], [4.76, 2.11, 18.34], [2.2, 1.07, 19.38], [4.74, 0.02, 20.4], [2.2, 3.09, 21.43], [4.74, 2.04, 22.46], [2.2, 0.98, 23.49], [4.76, 4.06, 24.52], [2.2, 2.98, 25.57], [4.72, 1.93, 26.45], [0.36, 8.1, 2.12], [2.88, 5.04, 3.0], [0.33, 6.12, 4.05], [2.88, 7.16, 5.09], [0.34, 8.21, 6.12], [2.88, 5.15, 7.14], [0.34, 6.2, 8.17], [2.88, 7.25, 9.19], [0.32, 4.17, 10.23], [2.88, 5.28, 11.26], [0.34, 6.28, 12.15], [2.83, 7.45, 13.23], [2.26, 5.41, 15.33], [4.72, 4.24, 16.4], [2.19, 7.31, 17.29], [4.76, 6.23, 18.34], [2.2, 5.19, 19.37], [4.74, 4.14, 20.4], [2.2, 7.2, 21.43], [4.74, 6.15, 22.46], [2.2, 5.1, 23.49], [4.76, 8.18, 24.52], [2.2, 7.1, 25.57], [4.72, 6.04, 26.45], [0.36, 12.22, 2.12], [2.88, 9.16, 3.0], [0.33, 10.24, 4.05], [2.88, 11.28, 5.09], [0.34, 12.33, 6.11], [2.88, 9.27, 7.14], [0.34, 10.31, 8.17], [2.88, 11.36, 9.2], [0.33, 8.29, 10.24], [2.88, 9.38, 11.28], [2.84, 11.57, 13.24], [2.25, 9.53, 15.32], [4.72, 8.36, 16.41], [2.2, 11.42, 17.29], [4.76, 10.35, 18.34], [2.2, 9.3, 19.37], [4.74, 8.25, 20.4], [2.2, 11.32, 21.43], [4.74, 10.27, 22.46], [2.2, 9.22, 23.49], [4.76, 12.29, 24.52], [2.2, 11.21, 25.57], [4.72, 10.16, 26.45], [0.36, 16.34, 2.12], [2.88, 13.27, 3.0], [0.33, 14.35, 4.05], [2.88, 15.4, 5.09], [0.34, 16.45, 6.11], [2.88, 13.38, 7.14], [0.34, 14.43, 8.17], [2.88, 15.48, 9.2], [0.33, 12.43, 10.23], [2.88, 13.48, 11.28], [0.33, 14.53, 12.16], [2.79, 15.65, 13.27], [2.25, 13.63, 15.33], [4.72, 12.48, 16.41], [2.2, 15.54, 17.29], [4.75, 14.46, 18.34], [2.2, 13.42, 19.37], [4.74, 12.37, 20.4], [2.2, 15.44, 21.43], [4.74, 14.39, 22.46], [2.2, 13.33, 23.49], [4.76, 16.41, 24.52], [2.2, 15.33, 25.57], [4.72, 14.28, 26.45], [2.93, 1.14, 11.35]], "top_of_the_easiest_route_A": [[1.9, 0.88, 0.98], [4.6, 1.99, 1.97], [0.49, 4.05, 26.61], [3.19, 2.94, 27.6], [1.9, 5.0, 0.98], [4.6, 6.11, 1.97], [0.49, 8.16, 26.61], [3.19, 7.05, 27.6], [1.9, 9.11, 0.98], [4.6, 10.22, 1.97], [0.49, 12.28, 26.61], [3.19, 11.17, 27.6], [1.9, 13.23, 0.98], [4.6, 14.34, 1.97], [0.49, 16.4, 26.61], [3.19, 15.29, 27.6], [2.83, 2.82, 1.04], [2.25, 0.76, 27.53], [2.83, 6.94, 1.04], [2.25, 4.88, 27.53], [2.83, 11.05, 1.04], [2.25, 8.99, 27.53], [2.83, 15.17, 1.04], [2.25, 13.11, 27.53], [2.03, 2.99, 3.03], [4.58, 4.07, 4.06], [2.04, 0.99, 5.09], [4.58, 2.05, 6.12], [2.03, 3.1, 7.15], [4.58, 0.03, 8.19], [2.04, 1.08, 9.21], [4.58, 2.12, 10.25], [2.02, 3.19, 11.26], [4.58, 0.08, 12.34], [1.89, 1.23, 13.33], [3.17, 3.21, 15.29], [0.44, 2.1, 16.23], [3.02, 1.17, 17.33], [0.5, 0.04, 18.34], [3.05, 3.12, 19.38], [0.5, 2.07, 20.4], [3.05, 1.03, 21.43], [0.51, 4.1, 22.45], [3.05, 3.05, 23.48], [0.5, 2.01, 24.52], [3.06, 0.93, 25.54], [2.03, 7.11, 3.03], [4.58, 8.18, 4.06], [2.04, 5.11, 5.1], [4.58, 6.16, 6.12], [2.03, 7.21, 7.16], [4.58, 4.14, 8.19], [2.04, 5.2, 9.21], [4.58, 6.24, 10.25], [2.02, 7.33, 11.29], [4.6, 4.19, 12.34], [1.93, 5.28, 13.31], [3.29, 7.32, 15.26], [0.56, 6.14, 16.19], [3.07, 5.23, 17.32], [0.5, 4.16, 18.34], [3.04, 7.24, 19.36], [0.51, 6.2, 20.38], [3.05, 5.14, 21.42], [0.51, 8.21, 22.45], [3.05, 7.16, 23.48], [0.5, 6.12, 24.52], [3.06, 5.05, 25.54], [2.03, 11.22, 3.03], [4.58, 12.3, 4.06], [2.04, 9.23, 5.1], [4.58, 10.28, 6.12], [2.03, 11.33, 7.16], [4.58, 8.26, 8.19], [2.04, 9.31, 9.22], [4.58, 10.35, 10.25], [2.03, 11.42, 11.29], [4.58, 8.32, 12.35], [1.84, 9.45, 13.43], [3.12, 11.53, 15.24], [0.52, 10.31, 16.16], [3.05, 9.33, 17.29], [0.51, 8.28, 18.28], [3.04, 11.35, 19.35], [0.5, 10.3, 20.38], [3.05, 9.26, 21.42], [0.51, 12.33, 22.45], [3.05, 11.28, 23.48], [0.5, 10.24, 24.52], [3.06, 9.16, 25.54], [2.03, 15.34, 3.03], [4.58, 16.42, 4.06], [2.04, 13.34, 5.1], [4.58, 14.4, 6.12], [2.03, 15.44, 7.15], [4.58, 12.38, 8.19], [2.04, 13.43, 9.22], [4.58, 14.47, 10.26], [2.02, 15.56, 11.28], [4.59, 12.43, 12.35], [1.92, 13.56, 13.33], [3.33, 15.72, 15.29], [0.51, 14.45, 16.27], [3.08, 13.48, 17.29], [0.52, 12.38, 18.33], [3.06, 15.48, 19.34], [0.52, 14.42, 20.39], [3.05, 13.38, 21.42], [0.51, 16.44, 22.45], [3.05, 15.4, 23.48], [0.5, 14.36, 24.52], [3.06, 13.28, 25.54], [0.36, 3.99, 2.13], [2.88, 0.92, 3.01], [0.33, 2.0, 4.06], [2.88, 3.05, 5.09], [0.34, 4.1, 6.12], [2.88, 1.03, 7.15], [0.34, 2.09, 8.18], [2.88, 3.14, 9.2], [0.32, 0.07, 10.25], [2.88, 1.14, 11.28], [0.34, 2.2, 12.17], [2.24, 1.29, 15.35], [2.18, 3.2, 17.3], [4.74, 2.11, 18.35], [2.2, 1.07, 19.38], [4.75, 0.02, 20.38], [2.2, 3.09, 21.43], [4.75, 2.04, 22.45], [2.2, 0.98, 23.48], [4.76, 4.06, 24.52], [2.2, 2.98, 25.57], [4.72, 1.93, 26.45], [0.36, 8.1, 2.12], [2.88, 5.04, 3.01], [0.33, 6.12, 4.06], [2.88, 7.16, 5.1], [0.34, 8.22, 6.12], [2.88, 5.15, 7.15], [0.34, 6.2, 8.19], [2.88, 7.26, 9.22], [0.32, 4.19, 10.25], [2.89, 5.27, 11.29], [0.36, 6.33, 12.19], [2.81, 7.5, 13.29], [2.31, 5.38, 15.31], [4.76, 4.23, 16.4], [2.22, 7.3, 17.26], [4.77, 6.22, 18.34], [2.21, 5.19, 19.37], [4.75, 4.13, 20.4], [2.2, 7.2, 21.42], [4.75, 6.15, 22.45], [2.2, 5.1, 23.48], [4.76, 8.17, 24.52], [2.2, 7.1, 25.57], [4.72, 6.04, 26.45], [0.36, 12.22, 2.13], [2.88, 9.16, 3.01], [0.33, 10.24, 4.06], [2.88, 11.28, 5.1], [0.34, 12.34, 6.12], [2.88, 9.27, 7.16], [0.34, 10.32, 8.19], [2.88, 11.37, 9.22], [0.32, 8.3, 10.26], [2.88, 9.38, 11.33], [0.36, 10.41, 12.19], [2.81, 11.58, 13.24], [0.16, 8.18, 15.33], [4.74, 8.33, 16.43], [2.2, 11.41, 17.27], [4.75, 10.34, 18.33], [2.2, 9.29, 19.35], [4.74, 8.24, 20.4], [2.2, 11.32, 21.42], [4.74, 10.27, 22.45], [2.2, 9.22, 23.48], [4.76, 12.29, 24.52], [2.2, 11.21, 25.57], [4.72, 10.16, 26.45], [0.36, 16.34, 2.12], [2.88, 13.28, 3.01], [0.33, 14.35, 4.06], [2.88, 15.4, 5.09], [0.34, 16.45, 6.12], [2.88, 13.39, 7.16], [0.34, 14.44, 8.19], [2.88, 15.49, 9.21], [0.33, 12.42, 10.25], [2.88, 13.5, 11.3], [0.36, 14.56, 12.18], [2.83, 15.75, 13.28], [2.26, 13.66, 15.33], [4.73, 12.44, 16.4], [2.21, 15.56, 17.27], [4.78, 14.47, 18.3], [2.22, 13.42, 19.35], [4.74, 12.37, 20.39], [2.21, 15.43, 21.42], [4.75, 14.38, 22.45], [2.21, 13.33, 23.48], [4.76, 16.41, 24.52], [2.2, 15.33, 25.57], [4.72, 14.28, 26.45], [2.81, 3.32, 13.26]]}, "run_times": ["search for forms and paths on the learned potential PET-MAD (207 atoms): 11,169 s on 16 vCPUs (AMD EPYC).", "r²SCAN relaxations of forms, paths and saddles in the DFT code, 30 runs (207 atoms): 38 to 198 s each on one H100.", "force constants on the learned potential PET-MAD, from which DFT's optimiser starts, 28 runs (207 atoms): 44 to 243 s each on 8 vCPUs (AMD EPYC, Intel Xeon).", "search for forms and paths on the learned potential PET-MAD, 15 runs (127 to 207 atoms): 3 to 1,732 s each on 8 vCPUs (AMD EPYC, Intel Xeon).", "r²SCAN relaxations of forms, paths and saddles in the DFT code (207 atoms): 9,395 s on 16 vCPUs (AMD EPYC 9755).", "r²SCAN single point, with a search for lower electronic states, in the DFT code, 21 runs (127 to 207 atoms): 36 to 348 s each on one H100.", "PBEsol stresses of the perfect crystal, for its lattice, in the DFT code (2 atoms): 7 s on 16 vCPUs (AMD EPYC).", "PBEsol single point, with a search for lower electronic states, in the DFT code, 7 runs (127 to 207 atoms): 28 to 48 s each on one H100.", "RPBE stresses of the perfect crystal, for its lattice, in the DFT code (2 atoms): 10 s on 16 vCPUs (AMD EPYC).", "RPBE single point, with a search for lower electronic states, in the DFT code, 7 runs (127 to 207 atoms): 24 to 48 s each on one H100.", "r²SCAN single point, with a search for lower electronic states, in the DFT code, 2 runs (128 to 208 atoms): 491 to 5,314 s each on 16 vCPUs (AMD EPYC).", "PBEsol single point, with a search for lower electronic states, in the DFT code, 2 runs (128 to 208 atoms): 308 to 922 s each on 16 vCPUs (AMD EPYC).", "RPBE single point, with a search for lower electronic states, in the DFT code, 2 runs (128 to 208 atoms): 261 to 1,080 s each on 16 vCPUs (AMD EPYC).", "r²SCAN relaxations of forms, paths and saddles in the DFT code, 15 runs (127 atoms): 316 to 2,397 s each on 8 vCPUs (AMD EPYC 9755, Intel Xeon)."]}